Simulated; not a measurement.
{"formula": "Si3N4", "space_group": "Fd-3m", "property": "sound speeds, the Debye temperature, and rough estimates of the thermal conductivity", "method": {"name": "Christoffel's equation for sound, starting from the crystal as relaxed in revPBE", "program": "dft", "run_in": "revPBE", "by_quantity": ["Debye temperature, longitudinal speed of sound, transverse speed of sound: revPBE, from the elastic constants"], "in_general": "The elastic constants, from strained cells in the ground state's own method, give the speeds and the Debye temperature. Cahill's model gives the conductivity of a glass, and Slack's formula a rough one for the crystal, with no scattering calculated and the anharmonicity guessed from Poisson's ratio. In our test on 51 measured crystals, with r²SCAN's elastic constants, Slack's was typically off by a factor of 2.6, either way. The ground state's own program gives the stresses. Our own scripts fit the elastic constants to them, and apply the published formulas."}, "structure": {"origin_choice": 2, "cell": {"a": 7.819}, "sites": [["Si", "8a", 0.125, 0.125, 0.125], ["Si", "16d", 0.5, 0.5, 0.5], ["N", "32e", 0.2575, 0.2575, 0.2575]], "relaxed_in": "revPBE", "starting_structure": "a calculated one from the Open Quantum Materials Database"}, "values": {"longitudinal_sound_speed_of_a_polycrystal_in_km/s": 12.49, "shear_sound_speed_of_a_polycrystal_in_km/s": 7.89, "Debye_mean_of_the_sound_speeds_in_km/s": 8.58, "highest_sound_speed_in_any_direction_in_km/s": 13.5, "lowest_sound_speed_in_any_direction_in_km/s": 6.42, "acoustic_impedance_of_a_polycrystal_in_MRayl": 48.7, "Debye_temperature_from_the_elastic_constants_in_K": 1250, "least_lattice_thermal_conductivity_at_300_K_by_Cahill's_model_in_W/(m_K)": 1.82, "lattice_thermal_conductivity_at_300_K_by_Slack's_formula_in_W/(m_K)": 111.5}, "notes_on_the_results": {"notes": ["Sound, from the elastic constants by the DFT code's revPBE: in a polycrystal 12.49 km/s lengthwise and 7.89 in shear, from a bulk modulus of 285 GPa, a shear modulus of 242 GPa and a density of 3.90 g/cm³. Its acoustic impedance is 48.7 MRayl.", "The three waves' speeds in km/s are 11.32, 9.05 and 9.05 along a. Over all directions they range from 6.42 to 13.50.", "Debye temperature: 1250 K, from a mean speed of 8.58 km/s, which is over the single crystal's directions and weights the slowest waves most.", "Cahill's model gives 1.82 W/(m K) at 300 K for the conductivity that its lattice would have as a glass, which is roughly the least that it could have.", "Slack's formula gives 110 W/(m K) at 300 K, for 14 atoms in the primitive cell and a Grüneisen parameter of 1.17, which is only guessed from Poisson's ratio, 0.17. No scattering of phonons was calculated."]}, "run_times": {"this_calculation": ["revPBE relaxation in a fixed cell for the elastic constants, 2 runs (14 atoms, 6×6×6 k-mesh): 10 s (3 steps) and 14 s (4 steps) on 4 vCPUs (AMD EPYC)."]}}